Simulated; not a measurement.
{"formula": "Co2Ti3Sb(PO4)6", "space_group": "P1", "property": "Bader charges", "method": {"name": "r²SCAN+U (U = 2.3 eV on Co and 1.4 eV on Ti), with Bader's analysis of the density", "program": "our DFT code", "known_error": "In our tests on over 100 crystals, our DFT code's and VASP's mean charges of an element differed by 0.01 e in the median, and by about 0.3 e at most, in perchlorates, where our DFT code's match a calculation with all the electrons."}, "notes": ["Sites are numbered by element in the order of the structure's list, and are given only where an element's atoms differ by 0.05 e or more.", "A Bader charge is not an oxidation state: in a salt it's usually smaller, and in an alloy it also counts how the atoms share the space.", "Our own script averages the atoms' charges, and gives any maximum of the density on a bond between two like atoms of a non-metal or metalloid to those atoms.", "The values leave out spin–orbit coupling.", "The remaining notes are on the crystal's structure and ground state.", "In our tests on oxides, the gap in r²SCAN with a U missed measured ones by 0.5 eV on average, and was about as often too wide as too narrow.", "r²SCAN+U can choose the wrong magnetic order, or give one to a crystal that really has none.", "With a U, an order of the d orbitals can distort a crystal far more than it really does."], "caution": "The crystal's structure or ground state is in some doubt; see the notes after the results.", "structure": {"cell": {"a": 8.418, "b": 8.433, "c": 8.46, "alpha": 62.15, "beta": 62.14, "gamma": 62.23}, "sites": [["Co", "1a", 0, 0, 0], ["Co", "1a", 0.4906, 0.5005, 0.5012], ["Ti", "1a", 0.3466, 0.3483, 0.3509], ["Ti", "1a", 0.6453, 0.6472, 0.6414], ["Ti", "1a", 0.8555, 0.8538, 0.856], ["Sb", "1a", 0.157, 0.1559, 0.1474], ["P", "1a", 0.047, 0.749, 0.4529], ["P", "1a", 0.2465, 0.5568, 0.9254], ["P", "1a", 0.4575, 0.049, 0.7431], ["P", "1a", 0.5564, 0.928, 0.2441], ["P", "1a", 0.7441, 0.4556, 0.0452], ["P", "1a", 0.9298, 0.2464, 0.5594], ["O", "1a", 0.0526, 0.9109, 0.2614], ["O", "1a", 0.0877, 0.7511, 0.9327], ["O", "1a", 0.0988, 0.3118, 0.4914], ["O", "1a", 0.1801, 0.4288, 0.9084], ["O", "1a", 0.2382, 0.5915, 0.437], ["O", "1a", 0.2652, 0.0531, 0.9037], ["O", "1a", 0.311, 0.4772, 0.0944], ["O", "1a", 0.4057, 0.598, 0.7342], ["O", "1a", 0.4223, 0.9189, 0.1789], ["O", "1a", 0.4408, 0.2406, 0.5862], ["O", "1a", 0.4847, 0.0965, 0.3074], ["O", "1a", 0.5111, 0.8892, 0.6707], ["O", "1a", 0.5845, 0.4364, 0.2346], ["O", "1a", 0.5923, 0.7357, 0.4034], ["O", "1a", 0.6198, 0.0044, 0.8099], ["O", "1a", 0.6762, 0.512, 0.8814], ["O", "1a", 0.7377, 0.4053, 0.5941], ["O", "1a", 0.7514, 0.9307, 0.0862], ["O", "1a", 0.8082, 0.6185, 0.0052], ["O", "1a", 0.887, 0.6785, 0.5012], ["O", "1a", 0.9059, 0.2643, 0.0493], ["O", "1a", 0.9277, 0.1804, 0.4231], ["O", "1a", 0.9333, 0.0874, 0.7527], ["O", "1a", 0.9995, 0.8119, 0.6186]], "relaxed_in": "r²SCAN+U (U = 2.3 eV on Co and 1.4 eV on Ti)", "starting_structure": "a calculated one from the Alexandria database"}, "values": {"mean_charges_e": {"Co": 1.52, "Ti": 2.39, "Sb": 2.14, "P": 3.9, "O": -1.49}, "charges_of_unlike_sites_e": {"Ti1": 2.18, "Ti2": 2.5, "Ti3": 2.49, "O1": -1.49, "O2": -1.48, "O3": -1.51, "O4": -1.52, "O5": -1.52, "O6": -1.5, "O7": -1.54, "O8": -1.47, "O9": -1.52, "O10": -1.51, "O11": -1.53, "O12": -1.45, "O13": -1.52, "O14": -1.48, "O15": -1.45, "O16": -1.45, "O17": -1.48, "O18": -1.47, "O19": -1.44, "O20": -1.45, "O21": -1.5, "O22": -1.52, "O23": -1.48, "O24": -1.44}, "mean_basin_volumes_Å3": {"Co": 10.8, "Ti": 7.3, "Sb": 16.3, "P": 2.8, "O": 15.1}}, "ground_state": {"method": "r²SCAN+U", "program": "our DFT code", "energy_above_hull_meV_per_atom": 58, "magnetic_order": "ferrimagnetic", "kind_of_order_is_decided_in_this_method": false}, "notes_on_the_results": {"notes": ["The remaining notes are on the crystal's structure and ground state.", "The crystal's relaxation began in space group R3 with 36 atoms in the primitive cell, and didn't keep that symmetry.", "The magnetic order is undecided, since the lowest states are too close to rank with confidence."]}, "run_times": {"this_property": ["Our DFT code, r²SCAN+U single point with Bader charges (36 atoms, 144 k-points, spin-polarised): 6.2 min on 16 vCPUs (AMD EPYC)."]}}